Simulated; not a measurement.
{"formula": "CuAuSe4", "space_group": "P2_1/m", "property": "point defect", "of": {"defect": "Cl on Se's site", "site": ["Se", "2e", 0.6541, 0.25, 0.0675]}, "method": {"name": "r²SCAN supercell at one k-point, searched from several starting structures in PBEsol, corrected for its size, and set against HSE06's band edges", "program": "VASP 6.6.1, with our DFT code for the band edges and the permittivity, and pydefect 0.10.1 for the correction"}, "notes": ["Cl₂ is taken as no richer than at 1000 K and 1 bar, and all else is at 0 K.", "Only the nearest neighbours are listed, so longer bonds may be left out.", "The remaining notes are on the crystal's structure and ground state.", "r²SCAN puts Cu's and Ag's filled d levels too high, so such a compound's gap is typically 0.6 to 1.1 eV too narrow, and can close."], "caution": "Some of these results are doubtful; see the notes after them.", "values": {"host_band_gap_eV": 0.48, "stable_charges": [1, 0], "further_charges_may_be_stable": true, "transition_levels": [{"charges": "+1/0", "above_valence_band_eV": 0.47, "below_conduction_band_eV": 0.02, "kind": "shallow donor"}], "formation_energy_with_fermi_level_at_valence_band_top_eV": {"+1": 0.83, "0": 1.3, "-1": 2.29}, "formation_energy_with_fermi_level_in_mid_gap_eV": 1.08, "growth_for_these_energies": {"favours_the_defect": "most", "chemical_potentials_from_elements_at_0_K_eV": {"Cl": -1.2, "Se": -0.01}, "in_equilibrium_with": ["Cl₂ gas at 1000 K and 1 bar", "solid AuSe from the Materials Project", "solid CuSe from our own calculations"]}}, "structure": {"cell": {"a": 4.488, "b": 7.453, "c": 8.124, "beta": 93.62}, "sites": [["Cu", "2e", 0.4605, 0.25, 0.3385], ["Au", "2a", 0, 0, 0], ["Se", "2e", 0.5676, 0.25, 0.632], ["Se", "2e", 0.6541, 0.25, 0.0675], ["Se", "4f", 0.1038, 0.4995, 0.3054]], "relaxed_in": "r²SCAN", "starting_structure": "a measured one from the Crystallography Open Database"}, "ground_state": {"method": "r²SCAN", "program": "our DFT code", "energy_above_hull_meV_per_atom": 0, "magnetic_order": "none"}, "notes_on_the_results": {"notes": ["Charges from +1 to −3 were calculated, in a supercell of 48 atoms whose images lie 11.0 Å apart. There, at one mean-value k-point, away from Γ, VASP relaxed 21 defect structures with PBEsol, and then, with r²SCAN, the best at each charge that the defect held. A relaxation stops, often at its first step in the second functional, once it is predicted to gain under 4 meV more in the first or 8 meV in the second, and that gain is counted. One that runs out of steps may have up to 50 meV left. The size correction (after Kumagai and Oba) uses a static permittivity of 12 to 22 by axis. Of three sites it is on the one that is lowest at a charge of +1, by 0.12 and 0.14 eV in PBEsol. Its other charges were started only there, and on another site its levels may differ.", "Aligned by the mean electrostatic potential, HSE06's valence-band top lies 0.36 eV below r²SCAN's, and its conduction-band bottom 0.02 eV above r²SCAN's, whose gap is 0.10 eV with the supercell's settings. These values leave out spin–orbit coupling, which widens the ground state's gap by 0.02 eV. Unless it is said below, a deep level stays put while those edges move, so its depth changes by that edge's shift.", "The level (+1/0) is shallow: no deeper state of its electron was found by a search that began in PBEsol, and a hydrogen-like model with a calculated band mass of 0.36 free-electron masses binds it by roughly 0.017 eV. No negative state was found to be stable in the gap (though the crossing (+1/−1) lies only 0.25 eV inside the conduction band).", "At a charge of +1, it has 2 Au at 2.50 Å and 1 Cu at 2.62 Å, where Se had 1 Cu at 2.42 Å and 2 Au at 2.51 Å.", "At a charge of −1 it or the atoms near it can rearrange, but the best such structure that was found misses being stable by 0.51 eV where it comes nearest: it has 1 Cu at 2.41 Å and 1 Au at 2.42 Å, where Se had 1 Cu at 2.42 Å and 2 Au at 2.51 Å (of which 1 Au is now 3.19 Å away), and lies 0.4 Å off the site.", "At a charge of −1 the extra electrons spread widely from each of the search's usual starting structures that settled in PBEsol, whose conduction band lies too low. So four distorted starting structures were relaxed again at a k-point where that band lies 0.17 eV higher. None gave a settled structure with those electrons localised in the gap. A DX centre isn't ruled out.", "With the Fermi level at the valence-band top, the formation energy is 3.48 eV at a charge of −2 and 4.83 eV at −3. By these runs those charges are never stable, and in a larger cell the defect may not keep them."], "on_the_method": {"known_error": "Twenty donors' levels were 0.15 eV from measured ones on average, but the seven deeper than 0.1 eV were 0.4 off and the worst 1.4; formation energies were 0.5 eV off for Schottky and Frenkel pairs, nearly all in halides, and a like calculation of neutral oxygen vacancies was 0.8 eV off."}}, "run_times": {"this_property": ["Our DFT code, r²SCAN single point (12 atoms, 45 k-points): 13 s on 4 vCPUs (Intel Xeon).", "Our DFT code, HSE06 single point with band energies (12 atoms, 54 k-points, bands at 8 k-points): 5.4 min on 16 vCPUs (Intel Xeon).", "Our DFT code, HSE06 single point (12 atoms, 54 k-points): 2.1 min on 16 vCPUs (Intel Xeon).", "Our DFT code, r²SCAN single point with band energies (12 atoms, 72 k-points, bands at 4 k-points): 19 s on 4 vCPUs (Intel Xeon).", "Our DFT code, r²SCAN DFPT Γ-point phonons, permittivity and Born charges with their ground state (12 atoms, 160 k-points, further k-points of its own for the field's response): 6.1 min on 16 vCPUs (AMD EPYC).", "pydefect, finite-size charge corrections, 22 runs: 2 to 4 s each on 4 vCPUs, summing to 58 s.", "Its runs, timed or not, include those on the perfect crystal, and any on an element, but not those behind its hull of competing phases."]}}